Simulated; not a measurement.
{"material": "amorphous Ta₀.₇Si₀.₃O₂.₃₅ on 4H-SiC", "family": "amorphous insulators on GaN and silicon carbide", "design": {"channel": "4H-SiC", "host": "Ta", "guest": "Si", "share": 0.3, "nitrogen": 0}, "what": "one cell of amorphous Ta₀.₇Si₀.₃O₂.₃₅", "formula": "Ta22O73Si9", "method": "Quenched from the melt with the learned potential PET-MAD, which also gave the vibrations, and relaxed with its cell in r²SCAN (our DFT code). The gap with vibrations is from one snapshot, so its difference from the gap at rest is noisy. A gap is at Γ. It passes over one filled level for every 20 anions, and up to as many empty ones that are spread over fewer than ten atoms. The optical permittivity is from r²SCAN in VASP.", "check_against_measurements": {"summary": "Barriers for holes were compared with 18 photoemission values from three groups, mostly of simple oxides on GaN. A change of insulator within one group's values was 0.63 eV off, against 1.03 eV for predicting no change, but among the metal oxides alone it was hardly better than predicting no change. Barriers for electrons failed the same check (1.6 eV off, no better than no change), and oxynitrides, the interface's own dipole and the other properties are unchecked.", "properties": {"barrier for holes": {"bar": "missed, with an error in a change of 0.63 eV, where 0.5 was allowed and predicting no change gives 1.03", "least_change_taken_as_resolved": "0.65 eV"}}, "failed": {"barrier for electrons": "an error in a change of 1.63 eV, against a bar of 0.50 and 1.60 for predicting no change"}}, "known_limit": "Against 12 measured cases on GaN and SiC, ten of this method's conduction edges were within about 0.8 eV, as often high as low. MgO's was about 3 eV too low, and that of an oxide of Al and Ti 1.5 eV too high. So a change in the barrier for electrons between insulators was no better than predicting none.", "caveats": ["By our own rule, a cell is partly crystallised if its cations' strongest Bragg peak is over half a perfect crystal's. Glassy ones have 0.15 to 0.4 of it, and some lie between.", "The hybrid's gaps of these glasses can miss those of real films by about 2 eV either way. Silica's is 9.9 eV against a measured 8.9 (Afanas'ev and Stesmans, 2000), and MgO's barriers on GaN are 2.3 eV for holes and 0.1 for electrons, against a measured 1.2 and 2.8 (Supardan and colleagues, 2019)."], "quench_ps": 13.8, "partly_crystallised": false, "density_g_cm3": 5.638, "optical_permittivity_zz": 3.346, "gap_ev": {"r2scan": 4.128, "hse06": 5.24, "dielectric_dependent_pbe0": 6.48, "dielectric_dependent_pbe0_with_vibrations": 6.088}, "cations": {"Si": {"anions_around": 4.111, "median_bond_angstrom": 1.621}, "Ta": {"anions_around": 5.455, "median_bond_angstrom": 1.936}}, "largest_force_left_ev_angstrom": 0.054, "structure_from_learned_potential": {"lattice_angstrom": [[11.75, 0.0, 0.0], [0.0, 11.75, 0.0], [0.0, 0.0, 11.75]], "sites_fractional": [["O", 0.9906, 0.3979, 0.3669], ["O", 0.5726, 0.6622, 0.6359], ["Ta", 0.6077, 0.1831, 0.0348], ["O", 0.9983, 0.5568, 0.5624], ["Si", 0.3058, 0.9567, 0.5854], ["O", 0.3243, 0.541, 0.8858], ["O", 0.3247, 0.7167, 0.7022], ["O", 0.552, 0.9777, 0.2596], ["O", 0.1269, 0.6158, 0.0189], ["O", 0.8033, 0.6459, 0.6396], ["O", 0.6977, 0.2816, 0.8972], ["O", 0.2022, 0.8315, 0.8817], ["Ta", 0.4339, 0.1916, 0.456], ["O", 0.5265, 0.0633, 0.487], ["O", 0.4973, 0.2536, 0.6075], ["Ta", 0.003, 0.98, 0.1706], ["Ta", 0.8095, 0.7163, 0.201], ["O", 0.8082, 0.443, 0.5452], ["Ta", 0.4777, 0.7509, 0.7216], ["O", 0.12, 0.6191, 0.7867], ["Ta", 0.1878, 0.2095, 0.6185], ["O", 0.3455, 0.9398, 0.1698], ["Si", 0.8509, 0.0757, 0.9574], ["Si", 0.2997, 0.4377, 0.4856], ["O", 0.8789, 0.0684, 0.8242], ["Ta", 0.7133, 0.0093, 0.2561], ["O", 0.3391, 0.9889, 0.954], ["O", 0.5004, 0.6652, 0.8539], ["O", 0.924, 0.9808, 0.0264], ["O", 0.3926, 0.1233, 0.3113], ["O", 0.9208, 0.647, 0.1006], ["O", 0.4435, 0.8964, 0.6037], ["O", 0.0652, 0.1343, 0.6753], ["Si", 0.5543, 0.9871, 0.5965], ["O", 0.5747, 0.3299, 0.0821], ["O", 0.2788, 0.2574, 0.7345], ["Ta", 0.0695, 0.5149, 0.9007], ["Si", 0.4381, 0.0376, 0.2107], ["O", 0.404, 0.4835, 0.4089], ["O", 0.1575, 0.3536, 0.2273], ["O", 0.1963, 0.8898, 0.638], ["Si", 0.7833, 0.9387, 0.526], ["Si", 0.107, 0.4501, 0.3115], ["O", 0.3003, 0.2964, 0.4837], ["Ta", 0.2808, 0.8663, 0.0381], ["O", 0.608, 0.5012, 0.4773], ["O", 0.0749, 0.5631, 0.2443], ["Ta", 0.961, 0.3991, 0.5229], ["O", 0.313, 0.4731, 0.6205], ["O", 0.7656, 0.4394, 0.0413], ["O", 0.1601, 0.4037, 0.8338], ["O", 0.5545, 0.0674, 0.7075], ["Ta", 0.6902, 0.5319, 0.6099], ["Ta", 0.0683, 0.6915, 0.1486], ["O", 0.7251, 0.205, 0.6804], ["O", 0.9165, 0.4977, 0.8698], ["O", 0.8579, 0.0233, 0.6004], ["O", 0.2891, 0.0929, 0.5351], ["O", 0.6835, 0.1487, 0.179], ["Ta", 0.9399, 0.7084, 0.5721], ["O", 0.0893, 0.1147, 0.1292], ["O", 0.8207, 0.6557, 0.337], ["O", 0.1981, 0.7439, 0.2573], ["Ta", 0.8495, 0.3463, 0.9286], ["Ta", 0.1174, 0.2708, 0.0924], ["O", 0.4591, 0.3685, 0.8053], ["O", 0.7409, 0.8668, 0.1938], ["O", 0.0664, 0.7584, 0.4666], ["O", 0.5848, 0.4749, 0.2616], ["O", 0.2422, 0.268, 0.0147], ["Ta", 0.8861, 0.1589, 0.6864], ["O", 0.7145, 0.0654, 0.9789], ["Ta", 0.1661, 0.8409, 0.3767], ["Si", 0.5325, 0.4409, 0.3823], ["O", 0.8815, 0.0431, 0.2426], ["Ta", 0.169, 0.769, 0.7461], ["O", 0.5256, 0.302, 0.3867], ["Ta", 0.626, 0.4877, 0.1076], ["O", 0.0212, 0.3785, 0.0122], ["O", 0.5134, 0.1674, 0.8815], ["O", 0.9662, 0.8152, 0.2147], ["Ta", 0.5893, 0.2617, 0.7414], ["O", 0.6635, 0.9064, 0.5915], ["O", 0.6484, 0.4222, 0.7145], ["Ta", 0.316, 0.418, 0.7744], ["O", 0.4775, 0.1063, 0.096], ["O", 0.1286, 0.8569, 0.0858], ["O", 0.1024, 0.9682, 0.3114], ["O", 0.8892, 0.2044, 0.0039], ["O", 0.109, 0.3435, 0.5845], ["O", 0.8504, 0.8246, 0.4988], ["O", 0.3605, 0.7274, 0.0201], ["Si", 0.4166, 0.6177, 0.9526], ["O", 0.7387, 0.0044, 0.4128], ["O", 0.6865, 0.6371, 0.131], ["Ta", 0.4388, 0.0271, 0.8318], ["O", 0.1902, 0.4825, 0.4168], ["O", 0.9023, 0.2948, 0.7846], ["O", 0.3288, 0.0248, 0.7225], ["O", 0.4935, 0.5423, 0.0354], ["O", 0.295, 0.8939, 0.4545], ["O", 0.5071, 0.8827, 0.82], ["O", 0.0092, 0.7792, 0.6943], ["O", 0.9144, 0.248, 0.5496]]}, "structure_after_r2scan": {"lattice_angstrom": [[11.523, 0.095, -0.312], [0.095, 11.685, -0.146], [-0.312, -0.146, 11.827]], "sites_fractional": [["O", 0.9726, 0.3883, 0.3559], ["O", 0.5686, 0.6593, 0.6496], ["Ta", 0.6151, 0.189, 0.033], ["O", 0.9971, 0.5425, 0.5622], ["Si", 0.3055, 0.9515, 0.5766], ["O", 0.3227, 0.5417, 0.8924], ["O", 0.3142, 0.7169, 0.7051], ["O", 0.561, 0.979, 0.2469], ["O", 0.1212, 0.6187, 0.0135], ["O", 0.799, 0.6482, 0.615], ["O", 0.7047, 0.2835, 0.9072], ["O", 0.1736, 0.8475, 0.8706], ["Ta", 0.432, 0.1842, 0.45], ["O", 0.52, 0.0526, 0.4908], ["O", 0.4985, 0.2474, 0.6091], ["Ta", 0.0166, 0.9786, 0.1835], ["Ta", 0.829, 0.7168, 0.2391], ["O", 0.8005, 0.4359, 0.5383], ["Ta", 0.4694, 0.7506, 0.7293], ["O", 0.1116, 0.6277, 0.783], ["Ta", 0.1956, 0.1974, 0.6196], ["O", 0.3465, 0.9468, 0.1513], ["Si", 0.8669, 0.0797, 0.9637], ["Si", 0.2916, 0.4303, 0.4812], ["O", 0.8979, 0.0692, 0.8339], ["Ta", 0.7235, 0.0182, 0.2647], ["O", 0.3193, 0.0056, 0.9401], ["O", 0.5011, 0.6673, 0.8612], ["O", 0.9291, 0.9796, 0.0381], ["O", 0.3975, 0.124, 0.2992], ["O", 0.9128, 0.6717, 0.1108], ["O", 0.444, 0.8915, 0.6105], ["O", 0.0737, 0.1321, 0.6824], ["Si", 0.555, 0.9822, 0.6027], ["O", 0.579, 0.3373, 0.0817], ["O", 0.2865, 0.2636, 0.7349], ["Ta", 0.0643, 0.5223, 0.888], ["Si", 0.4435, 0.0409, 0.1958], ["O", 0.3909, 0.4746, 0.4021], ["O", 0.1402, 0.3405, 0.217], ["O", 0.1932, 0.8945, 0.6291], ["Si", 0.7859, 0.945, 0.525], ["Si", 0.0905, 0.4364, 0.3026], ["O", 0.3009, 0.2891, 0.4819], ["Ta", 0.2667, 0.8786, 0.0193], ["O", 0.5946, 0.5082, 0.4792], ["O", 0.0672, 0.5516, 0.2331], ["Ta", 0.9553, 0.3894, 0.5143], ["O", 0.307, 0.4738, 0.6142], ["O", 0.7638, 0.4567, 0.042], ["O", 0.1553, 0.4087, 0.8251], ["O", 0.5553, 0.0602, 0.7159], ["Ta", 0.6876, 0.5303, 0.6101], ["Ta", 0.077, 0.6859, 0.1506], ["O", 0.7285, 0.1962, 0.6919], ["O", 0.9027, 0.5082, 0.8588], ["O", 0.8683, 0.017, 0.6104], ["O", 0.2873, 0.084, 0.5193], ["O", 0.6903, 0.1541, 0.1823], ["Ta", 0.9318, 0.6949, 0.5336], ["O", 0.0961, 0.1076, 0.1407], ["O", 0.8764, 0.6447, 0.3726], ["O", 0.212, 0.7273, 0.2547], ["Ta", 0.8539, 0.3628, 0.9283], ["Ta", 0.0904, 0.2598, 0.0791], ["O", 0.465, 0.3826, 0.8009], ["O", 0.7571, 0.8624, 0.2232], ["O", 0.0811, 0.7413, 0.4661], ["O", 0.5738, 0.4643, 0.265], ["O", 0.2085, 0.2487, 0.9965], ["Ta", 0.8946, 0.1568, 0.6949], ["O", 0.7281, 0.0754, 0.9809], ["Ta", 0.1657, 0.8265, 0.3708], ["Si", 0.5238, 0.435, 0.383], ["O", 0.8915, 0.0434, 0.2541], ["Ta", 0.1499, 0.7779, 0.7311], ["O", 0.5292, 0.2966, 0.3964], ["Ta", 0.6281, 0.4926, 0.1196], ["O", 0.0125, 0.3977, 0.007], ["O", 0.5133, 0.1769, 0.88], ["O", 0.9959, 0.8096, 0.25], ["Ta", 0.5918, 0.2641, 0.7422], ["O", 0.6699, 0.9066, 0.5883], ["O", 0.6585, 0.4191, 0.7162], ["Ta", 0.3148, 0.425, 0.7688], ["O", 0.4827, 0.1088, 0.0846], ["O", 0.1253, 0.8559, 0.0902], ["O", 0.1231, 0.9728, 0.3204], ["O", 0.9164, 0.2104, 0.0105], ["O", 0.1089, 0.3253, 0.5722], ["O", 0.8483, 0.8337, 0.4759], ["O", 0.3509, 0.7401, 0.0087], ["Si", 0.4152, 0.6264, 0.9549], ["O", 0.7385, 0.0287, 0.4219], ["O", 0.7027, 0.6273, 0.1911], ["Ta", 0.4292, 0.0378, 0.831], ["O", 0.1748, 0.4694, 0.412], ["O", 0.9081, 0.2954, 0.7944], ["O", 0.322, 0.0396, 0.7101], ["O", 0.4991, 0.5661, 0.0498], ["O", 0.299, 0.8743, 0.4539], ["O", 0.4897, 0.8873, 0.83], ["O", 0.9971, 0.7796, 0.6653], ["O", 0.9085, 0.2429, 0.5581]]}, "run_times": ["r²SCAN and HSE06 on the channel's crystal in our DFT code (8 atoms): 8 s on 16 vCPUs (Intel Xeon).", "melt, quench and vibrations of the glass with PET-MAD, 6 runs (104 atoms): 1,249 to 1,874 s each on 4 vCPUs (AMD EPYC, Intel Xeon).", "r²SCAN relaxation of the glass in our DFT code, 6 runs (104 atoms): 142 to 403 s each on 16 vCPUs (AMD EPYC, Intel Xeon).", "levels of the glass in our DFT code, once with HSE06 and twice with dielectric-dependent PBE0, 6 runs (104 atoms): 232 to 567 s each on 16 vCPUs (AMD EPYC, Intel Xeon).", "melt and quench of the insulator on the channel with PET-MAD, 10 runs (277 atoms): 1,370 to 3,305 s each on 16 vCPUs (AMD EPYC).", "r²SCAN relaxation of the stack in our DFT code, 10 runs (373 atoms): 238 to 424 s each on 16 vCPUs (AMD EPYC, Intel Xeon)."]}